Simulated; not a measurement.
{"formula": "InP3O9", "space_group": "Cc", "property": "Bader charges", "method": {"name": "r²SCAN, with Bader's analysis of the density", "program": "our DFT code", "known_error": "In our tests on over 100 crystals, our DFT code's and VASP's mean charges of an element differed by 0.01 e in the median, and by about 0.3 e at most, in perchlorates, where our DFT code's match a calculation with all the electrons."}, "notes": ["Sites are numbered by element in the order of the structure's list, and are given only where an element's atoms differ by 0.05 e or more.", "A Bader charge is not an oxidation state: in a salt it's usually smaller, and in an alloy it also counts how the atoms share the space.", "Our own script averages the atoms' charges, and gives any maximum of the density on a bond between two like atoms of a non-metal or metalloid to those atoms.", "The remaining notes are on the crystal's structure and ground state.", "The gap in r²SCAN is typically 20 to 30% too narrow, by our tests."], "values": {"mean_charges_e": {"In": 2.19, "P": 3.91, "O": -1.55}, "charges_of_unlike_sites_e": {"O1": -1.51, "O2": -1.52, "O3": -1.52, "O4": -1.61, "O5": -1.6, "O6": -1.61, "O7": -1.52, "O8": -1.51, "O9": -1.51}, "mean_basin_volumes_Å3": {"In": 11.3, "P": 2.8, "O": 16.7}}, "structure": {"cell": {"a": 13.615, "b": 6.611, "c": 9.704, "beta": 127.56}, "sites": [["In", "4a", 0, 0.2353, 0], ["P", "4a", 0.1448, 0.1044, 0.8289], ["P", "4a", 0.2438, 0.4291, 0.7293], ["P", "4a", 0.355, 0.0834, 0.671], ["O", "4a", 0.0368, 0.1196, 0.8311], ["O", "4a", 0.136, 0.048, 0.2088], ["O", "4a", 0.1606, 0.4168, 0.0973], ["O", "4a", 0.1684, 0.3209, 0.7847], ["O", "4a", 0.26, 0.26, 0.6267], ["O", "4a", 0.2701, 0.0731, 0.0189], ["O", "4a", 0.366, 0.4943, 0.8903], ["O", "4a", 0.397, 0.0142, 0.3372], ["O", "4a", 0.4524, 0.1619, 0.6599]], "relaxed_in": "r²SCAN", "starting_structure": "a calculated one from the Materials Project"}, "ground_state": {"method": "r²SCAN", "program": "our DFT code", "energy_above_hull_meV_per_atom": 0, "magnetic_order": "none"}, "run_times": {"this_property": ["Our DFT code, r²SCAN single point with Bader charges (26 atoms, 120 k-points): 36 s on 16 vCPUs (Intel Xeon)."]}}